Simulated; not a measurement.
{"formula": "Hf2RhSi2", "space_group": "P4/mbm", "property": "relaxed structure and formation energy", "method": {"name": "r²SCAN", "program": "dft", "known_error": "On alloys and other crystals with few anions or none in our tests, it missed measured formation enthalpies by 0.05 eV per atom and volumes by 1.5% on average. Its competing phases and elements may have used any of our builds. Put on one zero, their energies agreed within 0.13 meV per atom in nine of ten, but about one magnetic run in fifty ended in another state."}, "notes": ["A learned potential took the relaxation's first steps, and DFT finished it. No distortion of lower symmetry was looked for, except any that an order of spins or orbitals brings, so the crystal may be unstable against one.", "The values with spin–orbit coupling rest on a further run, with no atom moved. All the others leave it out.", "The hull is built from a list of measured and predicted phases of these elements, in the same method. Most of those were relaxed by a learned potential and then loosely by DFT, which in a few left the potential's cell as it was.", "In our tests the cohesive energies of 22 transition metals missed by 0.4 eV per atom on average, and a compound carries its elements' errors in proportion.", "The states at the Fermi level are averaged over about 0.1 eV.", "The formation energy is relative to hcp Hf, fcc Rh and diamond Si."], "structure": {"cell": {"a": 6.253, "c": 4.131}, "sites": [["Hf", "4g", 0.1687, 0.6687, 0], ["Rh", "2b", 0, 0, 0.5], ["Si", "4h", 0.364, 0.864, 0.5]], "relaxed_in": "r²SCAN", "before_relaxation": {"source": "a calculated one from the Alexandria database", "space_group": "P4/mbm", "cell": {"a": 6.289, "c": 4.142}, "sites": [["Hf", "4g", 0.1687, 0.6687, 0], ["Rh", "2b", 0, 0, 0.5], ["Si", "4h", 0.3645, 0.8645, 0.5]]}}, "values": {"formation_energy_eV_per_atom": -1.008, "energy_above_hull_meV_per_atom": 6, "cohesive_energy_eV_per_atom": 6.51, "band_gap_eV": 0.0, "states_at_fermi_level_per_eV_per_atom": 0.45, "unenhanced_sommerfeld_coefficient_mJ_per_K2_per_mol_of_atoms": 1.05, "density_g_per_cm3": 10.61, "volume_Å3_per_atom": 16.15, "magnetic_order": "none", "formation_energy_with_spin_orbit_eV_per_atom": -1.008, "band_gap_with_spin_orbit_eV": 0.0, "states_at_fermi_level_with_spin_orbit_per_eV_per_atom": 0.45, "dimensions_of_bonding": 3, "is_polar": false, "nearest_neighbours_Å": {"Si–Si": 2.4, "Rh–Si": 2.43, "Hf–Si": 2.69}, "neighbours": {"Hf": "6 Si (2 at 2.69 and 4 at 2.82 Å), 5 Hf (1 at 2.98 and 4 at 3.29 Å) and 4 Rh at 3.11 Å", "Rh": "4 Si at 2.43 Å and 8 Hf at 3.11 Å [cuboctahedron]", "Si": "1 Si at 2.40 Å, 2 Rh at 2.43 Å and 6 Hf (2 at 2.69 and 4 at 2.82 Å)"}, "lowest_mixture_of_other_formulas": [{"formula": "HfRhSi", "space_group": "Pnma", "share_of_atoms": 0.6, "formation_energy_eV_per_atom": -1.12, "structure_is_from": "the Materials Project"}, {"formula": "HfSi", "space_group": "Pnma", "share_of_atoms": 0.4, "formation_energy_eV_per_atom": -0.857, "structure_is_from": "the Materials Project"}], "energy_above_that_mixture_meV_per_atom": 6}, "notes_on_the_results": {"notes": ["Another structure of this formula, one from Alexandria in space group C2/m, lies 6 meV per atom above the crystal.", "The relaxed crystal is itself among the listed phases, one from Alexandria.", "No lower state came from starting with parallel or opposed spins."]}, "run_times": {"relaxation_and_ground_state": ["The learned potential PET-MAD, first guess at the structure, which DFT may not use (10 atoms): 17 s on 4 vCPUs (AMD EPYC).", "r²SCAN single point, 9 runs: from 8 s (10 atoms, 192 k-points, light settings) to 33 s (20 atoms, 96 k-points, spin-polarised, light settings) on 4 vCPUs (AMD EPYC), summing to 2.7 min.", "r²SCAN single point, 2 runs (20 atoms, 96 k-points, spin-polarised, light settings): 13 to 20 s each on 16 vCPUs (AMD EPYC).", "r²SCAN relaxation (10 atoms, 216 k-points, 5 steps): 17 s on 4 vCPUs (AMD EPYC).", "r²SCAN single point with band energies (10 atoms, 300 k-points, bands at 153 k-points): 8 s on 16 vCPUs (AMD EPYC).", "r²SCAN single point with density of states (10 atoms, 175 k-points, 1,400-point k-mesh for the density of states): 16 s on 4 vCPUs (AMD EPYC).", "r²SCAN+SOC single point with density of states (10 atoms, 175 k-points, 1,400-point k-mesh for the density of states): 27 s on 16 vCPUs (AMD EPYC).", "Together these used 32 vCPU-minutes."]}}